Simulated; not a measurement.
{"formula": "RbLiFe2Cl6", "space_group": "P1", "property": "relaxed structure and formation energy", "method": {"name": "r²SCAN+U+rVV10 (U = 2.5 eV on Fe)", "program": "dft", "known_error": "On oxides and halides with a U in our tests, it missed measured formation enthalpies by 0.03 eV per atom and volumes by 2% on average. Its competing phases and elements may have used any of our builds. Put on one zero, their energies agreed within 0.13 meV per atom in nine of ten, but about one magnetic run in fifty ended in another state."}, "notes": ["DFT took every step of the relaxation. No distortion of lower symmetry was looked for, except any that an order of spins or orbitals brings, so the crystal may be unstable against one.", "The hull is built from a list of measured and predicted phases of these elements, in the same method. Most of those were relaxed by a learned potential and then loosely by DFT, which in a few left the potential's cell as it was.", "The energies of the metals with a U, and of O₂, F₂ and Cl₂, each have a shift that is fitted to measured formation enthalpies.", "A label such as Fe1 counts that element's sites, in the structure's order.", "The formation energy is relative to bcc Rb, bcc Li, Fe's fitted energy and Cl₂'s fitted energy.", "Our list of phases has no other structure of this formula, so none was compared.", "In our tests on five chlorides and bromides, the gap in r²SCAN with a U was up to 1.5 eV too narrow.", "r²SCAN+U+rVV10 can choose the wrong magnetic order, or give one to a crystal that really has none."], "caution": "Some of these results are doubtful; see the notes after them.", "values": {"formation_energy_eV_per_atom": -1.534, "energy_above_hull_meV_per_atom": 86, "band_gap_eV": 2.92, "gap_is_direct": false, "least_direct_gap_eV": 2.96, "density_g_per_cm3": 2.7, "volume_Å3_per_atom": 25.65, "magnetic_order": "ferrimagnetic", "kind_of_order_is_decided_in_this_method": true, "net_moment_μB_per_formula_unit": 0.0, "dimensions_of_bonding": 3, "is_polar": true, "nearest_neighbours_Å": {"Fe–Cl": 2.3, "Li–Cl": 2.34, "Rb–Cl": 3.29}, "neighbours": {"Rb": "9 Cl at 3.29 to 3.69 Å [1 more Cl at 4.18 Å]", "Li": "4 Cl at 2.34 to 2.43 Å [LiCl₄, with angles of 93 to 129°]", "Fe1": "4 Cl at 2.30 to 2.41 Å [FeCl₄ tetrahedron, angles 99 to 125°]", "Fe2": "5 Cl at 2.30 to 2.61 Å [FeCl₅ square pyramid]", "Cl1": "1 Fe at 2.30 Å, 1 Li at 2.34 Å and 2 Rb at 3.29 and 3.69 Å", "Cl2 and Cl5": "1 Fe at 2.31 to 2.34 Å, 1 Li at 2.35 to 2.42 Å and 2 Rb at 3.30 to 3.57 Å", "Cl3": "2 Fe at 2.30 and 2.61 Å (156° apart) and 1 Rb at 3.29 Å", "Cl4": "2 Fe at 2.41 and 2.48 Å, 1 Li at 2.43 Å and 1 Rb at 3.43 Å", "Cl6": "2 Fe at 2.32 and 2.47 Å (127° apart) and 1 Rb at 3.32 Å"}, "shortest_distances_of_other_pairs_Å": {"Li–Fe": 3.81, "Rb–Li": 3.86}, "lowest_mixture_of_other_formulas": [{"formula": "RbFeCl3", "space_group": "C2/c", "share_of_atoms": 0.5, "formation_energy_eV_per_atom": -1.681, "structure_is_from": "the Materials Project"}, {"formula": "Li2FeCl4", "space_group": "Imma", "share_of_atoms": 0.35, "formation_energy_eV_per_atom": -1.707, "structure_is_from": "the Materials Project"}, {"formula": "FeCl2", "space_group": "C2/m", "share_of_atoms": 0.15, "formation_energy_eV_per_atom": -1.217, "structure_is_from": "the Materials Project"}], "energy_above_that_mixture_meV_per_atom": 86}, "structure": {"cell": {"a": 6.483, "b": 6.709, "c": 6.858, "alpha": 108.14, "beta": 96.13, "gamma": 110.99}, "sites": [["Rb", "1a", 0, 0, 0], ["Li", "1a", 0.3888, 0.8721, 0.3643], ["Fe", "1a", 0.318, 0.458, 0.6889], ["Fe", "1a", 0.7691, 0.4977, 0.3141], ["Cl", "1a", 0.0652, 0.5388, 0.15], ["Cl", "1a", 0.1635, 0.0605, 0.536], ["Cl", "1a", 0.5601, 0.5654, 1.0105], ["Cl", "1a", 0.5737, 0.6961, 0.5415], ["Cl", "1a", 0.5366, 0.1023, 0.1728], ["Cl", "1a", 0.9929, 0.5274, 0.645]], "relaxed_in": "r²SCAN+U+rVV10 (U = 2.5 eV on Fe)", "before_relaxation": {"source": "a calculated one from the Alexandria database", "space_group": "P1", "cell": {"a": 6.252, "b": 6.72, "c": 7.97, "alpha": 102.14, "beta": 91.72, "gamma": 111.01}, "sites": [["Rb", "1a", 0, 0, 0], ["Li", "1a", 0.3517, 0.8734, 0.3938], ["Fe", "1a", 0.313, 0.4389, 0.6835], ["Fe", "1a", 0.7663, 0.4572, 0.3996], ["Cl", "1a", 0.0129, 0.6215, 0.2219], ["Cl", "1a", 0.2366, 0.0715, 0.6313], ["Cl", "1a", 0.481, 0.5959, 0.9514], ["Cl", "1a", 0.5253, 0.6439, 0.4996], ["Cl", "1a", 0.556, 0.1163, 0.2304], ["Cl", "1a", 0.9476, 0.4585, 0.657]]}}, "notes_on_the_results": {"notes": ["The crystal's relaxation moved far from the starting structure.", "Through its 4 Cl, Li shares corners with 5 Fe. Through its 4 Cl, Fe1 shares corners with 2 Li and 3 Fe (Fe–Cl–Fe 114 to 156°). Through its 5 Cl, Fe2 shares corners with 3 Li and 3 Fe (Fe–Cl–Fe 114 to 156°). That count leaves out Rb.", "Started from a learned potential's guess instead, DFT relaxes the crystal into another form, which isn't clearly lower.", "Its opposed Fe moments are equal, as in an antiferromagnet, and it counts as ferrimagnetic only because no symmetry relates their sites.", "Occupations of the d shells' natural orbitals, out of 1 for each spin, with U = 2.5 eV on Fe: Fe1, majority 1.00 × 3, 0.99 × 2 and minority 0.99, 0.13, 0.08, 0.05 × 2; Fe2, majority 1.00 × 3, 0.99 × 2 and minority 0.99, 0.13, 0.08, 0.05, 0.04.", "The electrons with a U may settle in several states, and this is the lowest that a search found in this cell.", "The band gap is indirect, from the zone-boundary point k = (0, 0.5, 0) to the zone-boundary point k = (0.5, −0.5, 0.5). Both edges of the gap belong to the spin of the negative moments. The least direct gap within one spin lies at Γ. Here k is in the reciprocal axes of the conventional cell."]}, "run_times": {"relaxation_and_ground_state": ["The learned potential PET-OMat, first guess at the structure, which DFT may not use (10 atoms): 15 s on 4 vCPUs (AMD EPYC).", "r²SCAN+U+rVV10 single point, 50 runs (spin-polarised): from 6 s (20 atoms, 12 k-points, light settings) to 2.3 min (10 atoms, 180 k-points) on 16 vCPUs, summing to 17 min.", "r²SCAN+U+rVV10 single point, 17 runs (10 atoms, light settings): from 8 s (3×3×3 k-mesh) to 22 s (36 k-points, spin-polarised) on 4 vCPUs (AMD EPYC), summing to 4.6 min.", "r²SCAN+U+rVV10 search for the lowest filling of the orbitals, 4 runs (spin-polarised, light settings): from 36 s (10 atoms, 18 k-points) to 68 s (10 atoms, 8 k-points) on 4 vCPUs (AMD EPYC), summing to 3.3 min.", "r²SCAN+U+rVV10 relaxation, 5 runs (10 atoms, spin-polarised): from 10 s (48 k-points, 2 steps) to 1.7 min (36 k-points, 17 steps) on 16 vCPUs, summing to 2.7 min.", "r²SCAN+U+rVV10 single point with band energies, 3 runs (10 atoms, 180 k-points, spin-polarised): from 29 s (bands at 74 k-points) to 2.1 min (bands at 156 k-points) on 16 vCPUs, summing to 4.2 min.", "Together these used 6.9 vCPU-hours."]}}